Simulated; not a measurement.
{"formula": "ScFeCoB2", "space_group": "I-4m2", "property": "magnetic ground state among collinear orders", "method": {"name": "r²SCAN", "program": "dft", "known_error": "On metals of V to Ni other than oxides and halides in our tests, it told rightly whether a magnet has a net moment or is an antiferromagnet in 82 of 96, made strong magnets' net moments 14% too large on average, and gave moments to 13 of 22 that have no magnetic order. Its competing phases and elements may have used any of our builds. Put on one zero, their energies agreed within 0.13 meV per atom in nine of ten, but about one magnetic run in fifty ended in another state."}, "notes": ["The moments are spins alone, and a site's is that within a sphere whose radius is about 0.4 of its atom's shortest bond.", "The polarisation is averaged over about 0.1 eV.", "Moments that are too large can reverse the polarisation's sign, as they do in iron.", "r²SCAN puts the magnetic metals Cr, Fe and Co too low in energy beside many of their compounds, so one that has been made can seem unstable, most of all where that element is among its competing phases.", "In our tests r²SCAN made most magnetic metals' net moments too large, a few by over half. A weak moment can be several times too large, and even a large one may not be real."], "caution": "Some of these results are doubtful; see the notes after them.", "values": {"magnetic_order": "ferromagnetic", "kind_of_order_is_decided_in_this_method": true, "net_moment_μB_per_formula_unit": 2.66, "magnetisation_T": 0.6, "site_moments_μB": {"Fe": 2.09, "Co": 0.75, "B": -0.07}, "spin_polarisation_at_fermi_level_percent": 13, "list_of_orders": [{"order": "parallel spins", "energy_meV_per_magnetic_atom": 0}, {"order": "spins opposed in none of the Co–Fe pairs at 2.40 Å, none of the Fe–Fe pairs at 3.39 Å and all of the Co–Fe pairs at 4.47 Å", "energy_meV_per_magnetic_atom": 8.3}, {"order": "spins opposed in 1/4 of the Co–Fe pairs at 2.40 Å, half of the Fe–Fe pairs at 3.39 Å and none of the Co–Fe pairs at 4.47 Å", "energy_meV_per_magnetic_atom": 45}]}, "structure": {"cell": {"a": 3.392, "c": 8.93}, "sites": [["Sc", "2a", 0, 0, 0], ["Fe", "2c", 0, 0.5, 0.25], ["Co", "2d", 0, 0.5, 0.75], ["B", "4e", 0, 0, 0.3956]], "relaxed_in": "r²SCAN", "starting_structure": "a calculated one from the Open Quantum Materials Database"}, "ground_state": {"method": "r²SCAN", "program": "dft", "energy_above_hull_meV_per_atom": 138}, "notes_on_the_results": {"notes": ["By their coarse meshes of k-points, the list's energies can be several meV off.", "This is the lowest state found from 16 collinear starts. The list's distances and energies, per Fe or Co atom, are from rougher runs with fewer k-points, on the structure relaxed from parallel spins. With the two compared states relaxed and with the full k-points, the best other state lies 7.6 meV per Fe or Co atom higher. The list leaves out further states, from +64 up."]}}